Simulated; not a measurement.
{"formula": "GdBiO4", "space_group": "P2_1/c", "property": "electric field gradients and quadrupole couplings", "method": {"name": "r²SCAN", "program": "dft", "known_error": "In our tests on 74 crystals, none a known magnet or with a U, 83 quadrupole couplings lay typically 10% from the measured ones, but small ones can be far off, and in four salts with nearly degenerate d orbitals Fe's Mössbauer splittings were mostly 1.6 to 3 times too large."}, "notes": ["The gradients are for atoms at rest. Vzz is the tensor's principal value of largest size. A coupling is the size of eQVzz/h, for the isotope's tabulated quadrupole moment Q (Stone, IAEA, INDC(NDS)-0833, 2021, and for Bi arXiv:2503.19488). A site's number counts its element's sites in the structure's order. The gradients are calculated with harder PAW data than usual, which can change the gradients at elements other than Bi by about a tenth.", "Spin–orbit coupling is left out, which can move the gradients at and beside Gd and Bi. In our tests it moved some heavy elements' by next to nothing, and Bi's in Bi₂Se₃ by over half.", "The gradient at Gd is less sure than the known error says: in our tests on three metals, Gd's was 0.4 to 1.6 times the measured one.", "The gradients are those of the magnetic state, whose order, uneven filling of the orbitals or slight distortion can give a site a gradient or an asymmetry that the structure's symmetry forbids. Where it makes a site's atoms differ, the largest is given. An NQR line leaves out the hyperfine field of that order, which would split it.", "The remaining notes are on the crystal's structure and ground state.", "The gap in r²SCAN is typically 20 to 30% too narrow, by our tests.", "r²SCAN can choose the wrong magnetic order, or give one to a crystal that really has none."], "caution": "Some of these results are doubtful; see the notes after them.", "structure": {"cell": {"a": 7.776, "b": 5.505, "c": 7.778, "beta": 96.8}, "sites": [["Gd", "4e", 0.1356, 0.2311, 0.3881], ["Bi", "4e", 0.3392, 0.7276, 0.182], ["O", "4e", 0.1109, 0.5083, 0.1664], ["O", "4e", 0.1625, 0.0006, 0.115], ["O", "4e", 0.3301, 0.6007, 0.9272], ["O", "4e", 0.4214, 0.0987, 0.8188]], "relaxed_in": "r²SCAN", "starting_structure": "a guess, made by putting other elements into another crystal's structure, and relaxing or resizing it with learned potentials"}, "values": {"sites": {"Gd": {"Vzz_1e21_V_per_m2": 10.6, "asymmetry": 0.65, "isotope": "155Gd", "quadrupole_coupling_size_MHz": 327, "highest_NQR_line_MHz": 175}, "Bi": {"Vzz_1e21_V_per_m2": 11.9, "asymmetry": 0.45, "Vzz_axis": "at 88° to its shortest bond (to O)", "isotope": "209Bi", "quadrupole_coupling_size_MHz": 121, "highest_NQR_line_MHz": 19.8}, "O1": {"Vzz_1e21_V_per_m2": 8.52, "asymmetry": 0.19, "isotope": "17O", "quadrupole_coupling_size_MHz": 5.28, "highest_NQR_line_MHz": 1.57}, "O2": {"Vzz_1e21_V_per_m2": 10.3, "asymmetry": 0.03, "isotope": "17O", "quadrupole_coupling_size_MHz": 6.38, "highest_NQR_line_MHz": 1.91}, "O3": {"Vzz_1e21_V_per_m2": 11.0, "asymmetry": 0.79, "isotope": "17O", "quadrupole_coupling_size_MHz": 6.83, "highest_NQR_line_MHz": 1.87}, "O4": {"Vzz_1e21_V_per_m2": 12.0, "asymmetry": 0.98, "isotope": "17O", "quadrupole_coupling_size_MHz": 7.4, "highest_NQR_line_MHz": 1.96}}}, "ground_state": {"method": "r²SCAN", "program": "dft", "energy_above_hull_meV_per_atom": 0, "magnetic_order": "antiferromagnetic", "kind_of_order_is_decided_in_this_method": false}, "notes_on_the_results": {"notes": ["By Löwdin's projections, Bi's p orbital along the axis of Vzz holds 0.55 electrons, and the two across it 0.56 each on average. These counts move charge from anions to cations, so they compare only between sites with like neighbours, and to about 0.03 electron. In our tests an imbalance of under 0.2 electron followed the gradient poorly.", "Where the asymmetry is near 1, Vzz's sign and axis say little.", "The remaining notes are on the crystal's structure and ground state.", "An estimate puts this formula's other structure higher. It rests on a stored DFT result in the DFT code's r²SCAN+rVV10, shifted by a fit to the scale of the DFT code's r²SCAN. Only the shift depends on a structure that a learned potential relaxed.", "The magnetic order is undecided, since the lowest states are too close to rank with confidence."]}, "run_times": {"this_property": ["r²SCAN single point with electric field gradients (24 atoms, 120 k-points, spin-polarised, 800 eV cutoff): 2.6 min on 16 vCPUs (AMD EPYC).", "r²SCAN single point (24 atoms, 120 k-points, spin-polarised): 76 s on 16 vCPUs (AMD EPYC).", "Together these used 62 vCPU-minutes."]}}